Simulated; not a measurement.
{"formula": "Hf3C2As", "space_group": "P6_3/mmc", "property": "orbital make-up of the electronic states", "method": {"name": "r²SCAN, with Löwdin's projections of the states", "program": "our DFT code", "known_error": "In our tests on 61 crystals, our DFT code and VASP agreed within 0.05 eV on a centre and 1 point on a share nine times in ten, but another choice of orbitals often changes a share by 10 to 60% of itself, and typically moves a centre by 0.1 eV, or by 0.3 for an early metal's d and 0.7 for a metal's p."}, "notes": ["Our DFT code projects the states on free atoms' orbitals, made orthogonal by Löwdin's method, and our own script averages over energy, so counts and shares are approximate.", "A shell's centre is the mean energy of the middle 80% of its filled states, over all its element's atoms, and its marks are the means around their 10% and 90% points. Its count includes its share of the bonds, so a formally empty shell has one too.", "Energies are from the Fermi level, and states are counted down to −17 eV. A shell may have gaps between its marks, so its centre is a mean and needn't be a level. Weight in a distant band can pull a mark far out, and the centre too.", "Densities of states are of both spins, and are converged to about 5%, except beside narrow peaks and in dips. Those at the Fermi level are averaged over about 0.1 eV, so beside a steep edge they take in its tail.", "The rest of the states lies in shells that aren't named, such as most elements' outer s, or in no orbital, as between the atoms. Most metals' empty p shells aren't projected on, so their neighbours' counts and shares take in part of that weight.", "These states are calculated without spin–orbit coupling, which would split Hf 5d."], "structure": {"cell": {"a": 3.389, "c": 17.688}, "sites": [["Hf", "2a", 0, 0, 0], ["Hf", "4f", "1/3", "2/3", 0.1432], ["C", "4f", "1/3", "2/3", 0.5771], ["As", "2b", 0, 0, 0.25]], "relaxed_in": "r²SCAN", "starting_structure": "a calculated one from the Open Quantum Materials Database"}, "values": {"filled_shells": {"Hf 5d": {"electrons_per_atom": 2.9, "centre_eV": null, "lower_mark_eV": null, "upper_mark_eV": -1.0}, "C 2p": {"electrons_per_atom": 3.4, "centre_eV": -3.39, "lower_mark_eV": -5.3, "upper_mark_eV": -2.2}, "As 4s": {"electrons_per_atom": 1.5, "centre_eV": -11.34, "lower_mark_eV": -12.6, "upper_mark_eV": -8.2}, "As 4p": {"electrons_per_atom": 3.7, "centre_eV": -3.28, "lower_mark_eV": -5.6, "upper_mark_eV": -0.8}}, "states_at_the_fermi_level_per_eV_per_atom": 0.29, "mean_states_per_eV_per_atom_in_ranges_from_the_fermi_level": {"−1.5 to 0 eV": 0.23, "−0.3 to 0 eV": 0.28, "0 to 0.3 eV": 0.29, "0 to 1.5 eV": 0.24}, "shares_at_the_fermi_level_percent": {"Hf 5d": 71, "As 4p": 15, "C 2p": 10, "As 4s": 1, "the rest": 3}, "states_at_the_fermi_level_per_eV_per_atom_of_its_element": {"Hf 5d": 0.41, "C 2p": 0.084, "As 4s": 0.011, "As 4p": 0.26}}, "ground_state": {"method": "r²SCAN", "program": "our DFT code", "energy_above_hull_meV_per_atom": 0, "magnetic_order": "none"}, "notes_on_the_results": {"notes": ["Part of Hf 5d lies far down, among the s bands, which pull its lower mark down to −10.1 eV, and can pull its centre too, which comes out at −3.82 eV, so neither is given as a value.", "Within 1.5 eV of the Fermi level the density of states, per eV and atom and averaged over about 0.1 eV, is highest (0.54) at the upper end of that range. Within 1.5 eV of the Fermi level it is lowest (0.14) at −1.10 eV."]}, "run_times": {"this_property": ["Our DFT code, r²SCAN single point with density of states (12 atoms, 432 k-points, 1,936-point k-mesh for the density of states): 22 s on 16 vCPUs (AMD EPYC)."]}}